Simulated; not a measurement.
{"formula": "Sr2RhAg3Sn4", "space_group": "P-4m2", "property": "optical response and colour of a metal", "method": {"name": "r²SCAN", "program": "dft", "known_error": "In our tests on 21 metals, its reflectance near 633 nm missed the measured one by 4 percentage points in the median, but by 19 to 28 in copper, TiN and AuAl₂, and in an earlier test by 38 in VN."}, "notes": ["The spectrum is that of independent particles, without local fields or spin–orbit coupling. The free electrons' damping isn't calculated, but taken as 0.1 eV. The transitions between bands are smeared by 0.1 eV, and their lifetimes, which would smooth peaks and dips, are left out.", "A reflectance is a flat surface's at normal incidence, and the colour is that of its mirror reflection in daylight. They and ε are means over polarisations. The film is free-standing and has that mean ε, and the sunlight is AM1.5G. The sphere is far smaller than the wavelength, and a value for a range is a mean over photon energy. The dip is the lowest clear local minimum from 390 to 750 nm, and its place is only rough.", "r²SCAN puts the filled d bands of Ag too high, so any transitions from them begin too low, in a true metal by some tenths of an eV.", "The lowest plasmon is taken as the first energy at which ε₁ rises through zero with an ε₂ under 2, or under 5 if that zero is sharp. The strongest peak of energy loss can lie far higher. Over 8 eV ε₁ often grazes zero, so the plasmon can be many eV wide, and another zero could have counted. Its energy hasn't been tested against measurement."], "values": {"unscreened_plasma_energy_of_free_electrons_eV": 4.92, "least_unscreened_plasma_energy_over_polarisations_eV": 2.1, "polarisation_of_plasmon_and_onset": "across c", "lowest_plasmon_eV": 11.61, "interband_onset_eV": null, "reflectance_percent": {"450 nm": 41, "550 nm": 54, "633 nm": 65, "650 nm": 67}, "permittivity_at_633_nm": {"ε1": -8.2, "ε2": 8.3}, "dip_in_reflectance": {"wavelength_nm": 480, "reflectance_percent": 40}, "interband_ε2": {"0.5 eV": 46, "0.75 eV": 49, "1 eV": 37, "1.25 eV": 21, "1.5 eV": 15, "2 eV": 7.7, "3 eV": 9.2, "5 eV": 5.5}, "plasmonic_quality_−ε1/ε2_at_633_nm": 0.98, "colour_CIELAB": {"L*": 78, "a*": 7, "b*": 13, "C*": 15}, "sunlight_absorbed_by_an_opaque_piece_percent": 35, "daylight_through_a_10_nm_film_percent": 49, "width_of_hyperbolic_range_eV": 0.0, "absorption_of_a_small_sphere_in_water_um2_per_um3": {"400 to 700 nm": 28, "700 to 1350 nm": 4.8}, "mean_interband_ε2_from_800_to_2500_nm": 34}, "structure": {"cell": {"a": 4.663, "c": 11.37}, "sites": [["Sr", "2g", 0, 0.5, 0.2406], ["Rh", "1a", 0, 0, 0], ["Ag", "1b", 0.5, 0.5, 0], ["Ag", "2g", 0, 0.5, 0.6437], ["Sn", "1c", 0.5, 0.5, 0.5], ["Sn", "1d", 0, 0, 0.5], ["Sn", "2g", 0, 0.5, 0.8828]], "relaxed_in": "r²SCAN", "starting_structure": "a calculated one from the Alexandria database"}, "ground_state": {"method": "r²SCAN", "program": "dft", "energy_above_hull_meV_per_atom": 75, "magnetic_order": "none"}, "notes_on_the_results": {"notes": ["The free electrons' plasma energy is 4.92 eV (5.8 across c and 2.1 along c). The plasmon is given for light polarised across c, where the crystal conducts best. With the transitions between bands, the lowest plasmon lies at 11.61 eV, where that polarisation's ε₁ rises through zero and ε₂, with the free electrons' part, is 0.92.", "Up to 8 eV, the mean ε₂ of the transitions between bands has a local peak of 9.4 at 2.9 eV. For light polarised across c, the ε₂ of the transitions between bands is already over 1 at 0.3 eV, the lowest energy that is looked at, so no onset is given. A clear window, in which it stays under 1 just above the plasmon, is looked for only where the plasmon lies under 5 eV.", "At 633 nm, by axis, ε is −10 + 8.2i across c and −3.6 + 8.7i along c. Depending on the polarisation, it reflects 71% across c and 51% along c, a contrast of 21 points by the unrounded values.", "Between 0.5 and 5 eV, a small sphere of it in water absorbs with its most prominent peak at 2.38 eV, where its cross-section for each volume is 37 μm² per μm³ and ε is −3.8 + 5.5i for the polarisation that absorbs most. By 5 eV that cross-section has risen further, to 83. The sphere's plasmon needs ε₁ near −3.5 and a small ε₂.", "From 2.17 eV to 3.99 eV, ε₁ is negative for one polarisation and positive for another, and that is the widest of several such stretches. But to count as hyperbolic it has to be larger in size than ε₂ in both, and no such range is 0.05 eV wide. Within that stretch it comes nearest at 2.48 eV, where ε is −2.2 + 6.3i across c and 2.9 + 8.4i along c."]}, "run_times": {"this_property": ["r²SCAN single point with independent-particle optics (10 atoms, 256 k-points, 128-point k-mesh for the optics, 162 bands, k·p interpolation between the k-points): 2.3 min on 4 vCPUs (AMD EPYC)."]}}